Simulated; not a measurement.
{"formula": "LaIr2In7", "space_group": "I4/mmm", "property": "relaxed structure and formation energy", "method": {"name": "r²SCAN", "program": "dft", "known_error": "On alloys and other crystals with few anions or none in our tests, it missed measured formation enthalpies by 0.05 eV per atom and volumes by 1.5% on average. Its competing phases and elements may have used any of our builds. Put on one zero, their energies agreed within 0.13 meV per atom in nine of ten, but about one magnetic run in fifty ended in another state."}, "notes": ["A learned potential took the relaxation's first steps, and DFT finished it. No distortion of lower symmetry was looked for, except any that an order of spins or orbitals brings, so the crystal may be unstable against one.", "The values with spin–orbit coupling rest on a further run, with no atom moved. All the others leave it out.", "The hull is built from a list of measured and predicted phases of these elements, in the same method. Most of those were relaxed by a learned potential and then loosely by DFT, which in a few left the potential's cell as it was.", "In our tests the cohesive energies of 22 transition metals missed by 0.4 eV per atom on average, and a compound carries its elements' errors in proportion.", "The states at the Fermi level are averaged over about 0.1 eV.", "A label such as In1 counts that element's sites, in the structure's order.", "The formation energy is relative to double hcp La, fcc Ir and tetragonal In.", "Our list of phases has no other structure of this formula, so none was compared."], "values": {"formation_energy_eV_per_atom": -0.428, "energy_above_hull_meV_per_atom": 30, "cohesive_energy_eV_per_atom": 3.92, "band_gap_eV": 0.0, "states_at_fermi_level_per_eV_per_atom": 0.52, "unenhanced_sommerfeld_coefficient_mJ_per_K2_per_mol_of_atoms": 1.22, "density_g_per_cm3": 9.37, "volume_Å3_per_atom": 23.51, "magnetic_order": "none", "formation_energy_with_spin_orbit_eV_per_atom": -0.427, "band_gap_with_spin_orbit_eV": 0.0, "states_at_fermi_level_with_spin_orbit_per_eV_per_atom": 0.52, "dimensions_of_bonding": 3, "is_polar": false, "nearest_neighbours_Å": {"Ir–In": 2.7, "La–In": 3.27}, "neighbours": {"La": "12 In (4 at 3.27 and 8 at 3.36 Å)", "Ir": "8 In (4 at 2.70 and 4 at 2.84 Å) [cube]", "In1": "4 La at 3.27 Å and 8 In at 3.36 Å [cuboctahedron]", "In2": "4 Ir at 2.84 Å and 6 In (2 at 3.05 and 4 at 3.27 Å)", "In3": "2 Ir at 2.70 Å (118° apart), 7 In (1 at 3.05, 4 at 3.27 and 2 at 3.36 Å) and 2 La at 3.36 Å"}, "shortest_distances_of_other_pairs_Å": {"La–Ir": 3.84}, "lowest_mixture_of_other_formulas": [{"formula": "LaIrIn5", "space_group": "P4/mmm", "share_of_atoms": 0.7, "formation_energy_eV_per_atom": -0.533, "structure_is_from": "the Materials Project"}, {"formula": "IrIn2", "space_group": "Fm-3m", "share_of_atoms": 0.3, "formation_energy_eV_per_atom": -0.282, "structure_is_from": "Alexandria"}], "energy_above_that_mixture_meV_per_atom": 30}, "structure": {"cell": {"a": 4.626, "c": 21.972}, "sites": [["La", "2a", 0, 0, 0], ["Ir", "4e", 0, 0, 0.1749], ["In", "2b", 0, 0, 0.5], ["In", "4d", 0, 0.5, 0.25], ["In", "8g", 0, 0.5, 0.1112]], "relaxed_in": "r²SCAN", "before_relaxation": {"source": "a calculated one, made by putting other elements into a structure from the Materials Project or the Crystallography Open Database and relaxing it with the learned potential PET-OMat", "space_group": "I4/mmm", "cell": {"a": 4.696, "c": 21.805}, "sites": [["La", "2a", 0, 0, 0], ["Ir", "4e", 0, 0, 0.175], ["In", "2b", 0, 0, 0.5], ["In", "4d", 0, 0.5, 0.25], ["In", "8g", 0, 0.5, 0.1088]]}}, "notes_on_the_results": {"notes": ["No lower state came from starting with parallel or opposed spins."]}, "run_times": {"relaxation_and_ground_state": ["r²SCAN single point, 10 runs: from 9 s (10 atoms, 128 k-points, light settings) to 22 s (10 atoms, 512 k-points) on 4 vCPUs (AMD EPYC), summing to 2.5 min.", "r²SCAN single point, 2 runs (20 atoms, spin-polarised, light settings): 9 s (64 k-points) and 15 s (100 k-points) on 16 vCPUs (AMD EPYC).", "r²SCAN relaxation (10 atoms, 243 k-points, 5 steps): 7 s on 16 vCPUs (AMD EPYC).", "r²SCAN single point with band energies (10 atoms, 243 k-points, bands at 127 k-points): 13 s on 16 vCPUs (AMD EPYC).", "r²SCAN single point with density of states (10 atoms, 147 k-points, 1,176-point k-mesh for the density of states): 9 s on 16 vCPUs (AMD EPYC).", "r²SCAN+SOC single point with density of states (10 atoms, 147 k-points, 1,176-point k-mesh for the density of states): 26 s on 16 vCPUs (AMD EPYC).", "Together these used 31 vCPU-minutes."]}}